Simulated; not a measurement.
{"series": "Ge on P in InAlP₂", "what_changes": "the dopant's concentration, and with it the shape of its ordered array", "about": "These values are gathered from the members' own records, and the series may have further members that aren't given here. A pair of members is compared in the methods that have both. The methods disagree on it if two put it in opposite orders, each by more than any stated margin, and it's otherwise too close to tell if one is within that margin. Signs are counted likewise. A percentage is null where the mean size is within the margin. Agreement between methods doesn't show that they're right.", "quantities": [{"quantity": "free electrons for each dopant, with holes negative", "methods_and_checks": ["Plane-wave PAW calculations in VASP 6.6.1 (our patched build) of ordered supercells with the undoped lattice, on r²SCAN's structures (with rVV10 in a layered host), with no spin–orbit coupling. Our own script unfolds their bands onto the host's."], "members": [{"member": "1.56% of the P sites (3.4×10²⁰ cm⁻³)", "note": "In r²SCAN, TASK and LAK it has a moment. In r²SCAN, TASK and LAK other states lie between the host's edges, so the cell's own gap is narrower. In TASK the conduction edge is another state than in the other methods.", "r²SCAN": 0.0, "TASK": 0.0, "LAK": 0.0}, {"member": "3.12% of the P sites (6.8×10²⁰ cm⁻³)", "note": "In r²SCAN, TASK and LAK it has a moment. In r²SCAN and TASK a band edge isn't well defined. In LAK other states lie between the host's edges, so the cell's own gap is narrower. In TASK the conduction edge is another state than in the other methods.", "r²SCAN": 0.0, "TASK": 0.0, "LAK": 0.0}, {"member": "6.25% of the P sites (1.4×10²¹ cm⁻³)", "note": "In HSE06, TASK and LAK it has a moment. In HSE06, TASK and LAK its carriers are neither clearly free nor clearly bound. In HSE06, TASK and LAK a band edge isn't well defined. In TASK the conduction edge is another state than in the other methods.", "r²SCAN": -1.0}], "agreement": {"margin": 0.15, "all methods": {"on_each_member's_sign": {"agree": 0, "disagree": 0, "too_close_to_tell": 2}, "on_each_pair's_order": {"agree": 0, "disagree": 0, "too_close_to_tell": 1}}, "TASK against r²SCAN": {"on_each_member's_sign": {"agree": 0, "disagree": 0, "too_close_to_tell": 2}, "on_each_pair's_order": {"agree": 0, "disagree": 0, "too_close_to_tell": 1}, "mean_difference": 0.0, "mean_absolute_difference_as_percent_of_the_mean_size": null, "mean_absolute_difference_in_changes_between_members_as_percent_of_their_mean_size": null}, "LAK against r²SCAN": {"on_each_member's_sign": {"agree": 0, "disagree": 0, "too_close_to_tell": 2}, "on_each_pair's_order": {"agree": 0, "disagree": 0, "too_close_to_tell": 1}, "mean_difference": 0.0, "mean_absolute_difference_as_percent_of_the_mean_size": null, "mean_absolute_difference_in_changes_between_members_as_percent_of_their_mean_size": null}}}, {"quantity": "the gap between the cell's own filled and empty bands, at the undoped lattice, in eV", "methods_and_checks": ["Plane-wave PAW calculations in VASP 6.6.1 (our patched build) of ordered supercells with the undoped lattice, on r²SCAN's structures (with rVV10 in a layered host), with no spin–orbit coupling. Our own script unfolds their bands onto the host's. It's over the k-points that were run, and counts the dopant's own bands. It's negative where they overlap, and isn't given where the carriers are clearly free or a band is partly filled. "], "members": [{"member": "1.56% of the P sites (3.4×10²⁰ cm⁻³)", "note": "In r²SCAN, TASK and LAK it has a moment. In r²SCAN, TASK and LAK other states lie between the host's edges, so the cell's own gap is narrower. In TASK the conduction edge is another state than in the other methods.", "r²SCAN": 0.177, "TASK": 0.333, "LAK": 0.513}, {"member": "3.12% of the P sites (6.8×10²⁰ cm⁻³)", "note": "In r²SCAN, TASK and LAK it has a moment. In r²SCAN and TASK a band edge isn't well defined. In LAK other states lie between the host's edges, so the cell's own gap is narrower. In TASK the conduction edge is another state than in the other methods.", "r²SCAN": 0.165, "TASK": 0.331, "LAK": 0.502}, {"member": "6.25% of the P sites (1.4×10²¹ cm⁻³)", "note": "In HSE06, TASK and LAK it has a moment. In HSE06, TASK and LAK its carriers are neither clearly free nor clearly bound. In HSE06, TASK and LAK a band edge isn't well defined. In TASK the conduction edge is another state than in the other methods.", "HSE06": 0.167, "LAK": 0.159}], "agreement": {"margin": 0.01, "all methods": {"on_each_member's_sign": {"agree": 3, "disagree": 0}, "on_each_pair's_order": {"agree": 0, "disagree": 0, "too_close_to_tell": 1}}, "r²SCAN against LAK": {"on_each_member's_sign": {"agree": 2, "disagree": 0}, "on_each_pair's_order": {"agree": 1, "disagree": 0}, "mean_difference": -0.337, "mean_absolute_difference_as_percent_of_the_mean_size": 66.3, "mean_absolute_difference_in_changes_between_members_as_percent_of_their_mean_size": 9.1}, "TASK against LAK": {"on_each_member's_sign": {"agree": 2, "disagree": 0}, "on_each_pair's_order": {"agree": 0, "disagree": 0, "too_close_to_tell": 1}, "mean_difference": -0.175, "mean_absolute_difference_as_percent_of_the_mean_size": 34.6, "mean_absolute_difference_in_changes_between_members_as_percent_of_their_mean_size": 81.8}}}, {"quantity": "the change in the gap between the host's band edges, at the undoped lattice, in eV", "methods_and_checks": ["Plane-wave PAW calculations in VASP 6.6.1 (our patched build) of ordered supercells with the undoped lattice, on r²SCAN's structures (with rVV10 in a layered host), with no spin–orbit coupling. Our own script unfolds their bands onto the host's. None of these functionals has the carriers' dynamical screening, which narrows a real doped crystal's gap, and only the hybrid has part of their exchange. The gap's narrowing by carriers missed our check: for Si in β-Ga₂O₃ and Zn in GaAs, HSE06 gave only about 12% of that inferred from measurements, and the meta-GGAs about 5%. For 11 isovalent dopants in tetrahedral hosts and In₂O₃, HSE06's change of gap, with the lattice free, always had the measured sign, and a median error of 0.02 eV, or 18% (15 to 34% in the meta-GGAs). It missed our check on the differences between one host's dopants. The array's shape matters. For 147 dopants in two shapes of cell, scaled to one concentration, r²SCAN's change of gap differed by a median of 0.012 eV (28% of it), and for one in ten by over 0.04 eV, or more than its own size. The edges are the host's own, at Γ and at M, and each is the mean of any states that the dopant splits, at one k-point of the cell. Its own states, a split-off one or another valley may lie further into the gap."], "members": [{"member": "1.56% of the P sites (3.4×10²⁰ cm⁻³)", "note": "In r²SCAN, TASK and LAK it has a moment. In r²SCAN, TASK and LAK other states lie between the host's edges, so the cell's own gap is narrower. In TASK the conduction edge is another state than in the other methods.", "r²SCAN": -0.042, "TASK": -0.049, "LAK": -0.042}, {"member": "3.12% of the P sites (6.8×10²⁰ cm⁻³)", "note": "In r²SCAN, TASK and LAK it has a moment. In r²SCAN and TASK a band edge isn't well defined. In LAK other states lie between the host's edges, so the cell's own gap is narrower. In TASK the conduction edge is another state than in the other methods.", "LAK": -0.03}, {"member": "6.25% of the P sites (1.4×10²¹ cm⁻³)", "note": "In HSE06, TASK and LAK it has a moment. In HSE06, TASK and LAK its carriers are neither clearly free nor clearly bound. In HSE06, TASK and LAK a band edge isn't well defined. In TASK the conduction edge is another state than in the other methods.", "r²SCAN": -0.266}]}, {"quantity": "the change in the gap once the lattice is free, in eV", "methods_and_checks": ["Plane-wave PAW calculations in VASP 6.6.1 (our patched build) of ordered supercells with the undoped lattice, on r²SCAN's structures (with rVV10 in a layered host), with no spin–orbit coupling. Our own script unfolds their bands onto the host's. None of these functionals has the carriers' dynamical screening, which narrows a real doped crystal's gap, and only the hybrid has part of their exchange. The gap's narrowing by carriers missed our check: for Si in β-Ga₂O₃ and Zn in GaAs, HSE06 gave only about 12% of that inferred from measurements, and the meta-GGAs about 5%. For 11 isovalent dopants in tetrahedral hosts and In₂O₃, HSE06's change of gap, with the lattice free, always had the measured sign, and a median error of 0.02 eV, or 18% (15 to 34% in the meta-GGAs). It missed our check on the differences between one host's dopants. The array's shape matters. For 147 dopants in two shapes of cell, scaled to one concentration, r²SCAN's change of gap differed by a median of 0.012 eV (28% of it), and for one in ten by over 0.04 eV, or more than its own size. The edges are the host's own, at Γ and at M, and each is the mean of any states that the dopant splits, at one k-point of the cell. Its own states, a split-off one or another valley may lie further into the gap. To that is added the undoped host's change of gap, in r²SCAN, under the strain that would free the doped cell."], "members": [{"member": "1.56% of the P sites (3.4×10²⁰ cm⁻³)", "note": "In r²SCAN, TASK and LAK it has a moment. In r²SCAN, TASK and LAK other states lie between the host's edges, so the cell's own gap is narrower. In TASK the conduction edge is another state than in the other methods.", "r²SCAN": -0.046, "LAK": -0.046}, {"member": "3.12% of the P sites (6.8×10²⁰ cm⁻³)", "note": "In r²SCAN, TASK and LAK it has a moment. In r²SCAN and TASK a band edge isn't well defined. In LAK other states lie between the host's edges, so the cell's own gap is narrower. In TASK the conduction edge is another state than in the other methods.", "LAK": -0.039}, {"member": "6.25% of the P sites (1.4×10²¹ cm⁻³)", "note": "In HSE06, TASK and LAK it has a moment. In HSE06, TASK and LAK its carriers are neither clearly free nor clearly bound. In HSE06, TASK and LAK a band edge isn't well defined. In TASK the conduction edge is another state than in the other methods.", "r²SCAN": -0.275}]}, {"quantity": "the lattice's mean linear strain over the dopants' density, in Å³", "methods_and_checks": ["r²SCAN in VASP 6.6.1 (our patched build): the stress of an ordered supercell, relaxed at the undoped lattice, over the host's stiffness. Against measured lattices, for 17 dopants in Si, Ge, diamond, GaAs, GaSb and two oxides, the median error in the strain over the dopants' density was 0.25 Å³, or 9%, with every sign right, which passed our check. In those oxides, Nb's in SrTiO₃ was 1% too large, and Sn's in In₂O₃ 37% too small. It has no layered host."], "members": [{"member": "1.56% of the P sites (3.4×10²⁰ cm⁻³)", "note": "In r²SCAN, TASK and LAK it has a moment. In r²SCAN, TASK and LAK other states lie between the host's edges, so the cell's own gap is narrower. In TASK the conduction edge is another state than in the other methods.", "r²SCAN": 2.37}, {"member": "3.12% of the P sites (6.8×10²⁰ cm⁻³)", "note": "In r²SCAN, TASK and LAK it has a moment. In r²SCAN and TASK a band edge isn't well defined. In LAK other states lie between the host's edges, so the cell's own gap is narrower. In TASK the conduction edge is another state than in the other methods.", "r²SCAN": 2.36}, {"member": "6.25% of the P sites (1.4×10²¹ cm⁻³)", "note": "In HSE06, TASK and LAK it has a moment. In HSE06, TASK and LAK its carriers are neither clearly free nor clearly bound. In HSE06, TASK and LAK a band edge isn't well defined. In TASK the conduction edge is another state than in the other methods.", "r²SCAN": 2.25}]}]}